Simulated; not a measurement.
{"formula": "CaAl4Si2O10(OH)2", "space_group": "Cc", "property": "effective masses", "method": {"name": "r²SCAN without spin–orbit coupling or phonons, as the bare bands' conductivity masses, averaged over each edge's carriers at 300 K", "program": "The DFT code and BoltzTraP2 26.3.1", "known_error": "We have no test on bands as narrow as its holes', whose masses depend strongly on the functional, and whose real carriers often hop as small polarons, while in our tests the electrons' masses of 12 semiconductors were 8% off HSE06's."}, "notes": ["A carrier's mass is the harmonic mean over directions.", "The distance to the next band is the least at one k-point, among the states within 0.1 eV of the edge.", "Values are capped at 50 mₑ. A heavier mass is only rough, and the interpolation's noise can make it far too light.", "Coordinates of k are in the reciprocal axes of the conventional cell.", "The remaining notes are on the crystal's structure and ground state.", "The gap in r²SCAN is typically 20 to 30% too narrow, by our tests."], "values": {"electron_mass_mₑ": 0.45, "electron_masses_by_direction_mₑ": {"at 7° from the normal to the ab plane": 0.46, "across that direction": 0.44}, "electron_density_of_states_mass_mₑ": 0.44, "effective_density_of_conduction_states_at_300_K_per_cm3": 7.4e+18, "conduction_bottom_at": "Γ", "distance_to_the_next_conduction_band_eV": 0.34, "hole_mass_mₑ": 17, "hole_masses_by_direction_mₑ": {"along a": 9.7, "along b": 13, "normal to the ab plane": "over 50"}, "hole_density_of_states_mass_mₑ": 15, "effective_density_of_valence_states_at_300_K_per_cm3": 1.5e+21, "valence_top_at": "zone-boundary point k = (0.5, 0.5, 0)", "distance_to_the_next_valence_band_eV": 0.0}, "structure": {"cell": {"a": 5.101, "b": 8.834, "c": 19.166, "beta": 95.6}, "sites": [["Ca", "4a", -0.0005, 0.0948, 0.0001], ["Al", "4a", 0.0359, 0.429, 0.1081], ["Al", "4a", 0.2504, 0.0828, 0.7502], ["Al", "4a", 0.2488, 0.4157, 0.75], ["Al", "4a", 0.4519, 0.2579, 0.8921], ["H", "4a", 0.1362, 0.1602, 0.1913], ["H", "4a", 0.3612, 0.3422, 0.3091], ["Si", "4a", 0.0452, 0.2415, 0.6049], ["Si", "4a", 0.4641, 0.0725, 0.3953], ["O", "4a", 0.038, 0.4463, 0.1976], ["O", "4a", 0.0453, 0.0668, 0.1982], ["O", "4a", 0.105, 0.245, 0.6897], ["O", "4a", 0.1371, 0.4008, 0.5714], ["O", "4a", 0.2106, 0.107, 0.5704], ["O", "4a", 0.2311, 0.2797, 0.0807], ["O", "4a", 0.2662, 0.3988, 0.9301], ["O", "4a", 0.2883, 0.2144, 0.4195], ["O", "4a", 0.3608, 0.0839, 0.9285], ["O", "4a", 0.3792, 0.2512, 0.8026], ["O", "4a", 0.4518, 0.4356, 0.3021], ["O", "4a", 0.4551, 0.0602, 0.3106]], "relaxed_in": "r²SCAN", "starting_structure": "a calculated one from the Materials Project"}, "ground_state": {"method": "r²SCAN", "program": "dft", "energy_above_hull_meV_per_atom": 0, "magnetic_order": "none"}, "notes_on_the_results": {"notes": ["Holes, whose edge lies at the zone-boundary point k = (0.5, 0.5, 0): 9.71 mₑ along a, 13.3 along b and 460 normal to the ab plane, with a harmonic mean of 16.6. Their density-of-states mass, with all bands and valleys, is 15.2 mₑ. At the edge's own wavevector, the next band lies 0.06 eV lower. Among the states within 0.1 eV of the edge, that vertical distance falls to zero."]}, "run_times": {"this_property": ["r²SCAN single point with band energies, 6 runs (42 atoms, 24 k-points): from 25 s (bands at 41 k-points) to 2.1 min (bands at 320 k-points) on 16 vCPUs (AMD EPYC), summing to 7.9 min.", "BoltzTraP2, band interpolation and Boltzmann transport (42 atoms, 8 bands, 525 irreducible k-points): 14 s on 4 vCPUs (Intel Xeon).", "Together these used 2.1 vCPU-hours."]}}